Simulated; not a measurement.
{"formula": "LiCaMoF6", "space_group": "P4_2nm", "property": "orbital make-up of the electronic states", "method": {"name": "r²SCAN+U (U = 2.7 eV on Mo), with Löwdin's projections of the states", "program": "our DFT code", "known_error": "In our tests on eleven compounds of Cr to Ni, VASP's U, which acts on other orbitals than our DFT code's, gave the d states 1 to 9 points more of the valence edge, in one made the lowest empty state another band's, and moved the d states' centre up by up to 0.4 eV and the anion's p down by up to 0.6 in the five where those were compared, while another choice of orbitals often changes a share by 10 to 60% of itself."}, "notes": ["Our DFT code projects the states on free atoms' orbitals, made orthogonal by Löwdin's method, and our own script averages over energy, so counts and shares are approximate.", "A shell's centre is the mean energy of the middle 80% of its filled states, over all its element's atoms, and its marks are the means around their 10% and 90% points. Its count includes its share of the bonds, so a formally empty shell has one too.", "What a shell has below the lowest energy that is counted, as in the 2s bands of N, O and F, is left out, so its count can be short.", "Energies are from the valence-band top, and states are counted down to −12 eV. A shell may have gaps between its marks, so its centre is a mean and needn't be a level. Weight in a distant band can pull a mark far out, and the centre too.", "The U lowers the filled states of the shell that it acts on and raises the empty ones, so these figures depend on its size.", "The shares of the highest filled and the lowest empty state are means over any states that are degenerate with them. Those within 0.3 eV can differ, since a flatter band nearby can outweigh that state.", "The rest of the states lies in shells that aren't named, such as most elements' outer s, or in no orbital, as between the atoms. Most metals' empty p shells aren't projected on, so their neighbours' counts and shares take in part of that weight.", "The empty d shell of Ca is projected on for the shares, and not for the counts.", "The d shell of Ca is wide enough to take in part of the neighbours' states, so its weight in the filled states can be too high.", "The remaining notes are on the crystal's structure and ground state.", "The gap in r²SCAN+U may be too narrow, but a U on Mo or W can also open a gap in a crystal that is really a metal.", "r²SCAN+U can choose the wrong magnetic order, or give one to a crystal that really has none."], "caution": "The crystal's structure or ground state is in some doubt; see the notes after the results.", "structure": {"cell": {"a": 4.926, "c": 9.927}, "sites": [["Li", "2a", 0, 0, 0], ["Ca", "2a", 0, 0, 0.3305], ["Mo", "2a", 0, 0, 0.6645], ["F", "4c", 0.1822, 0.1822, 0.8294], ["F", "4c", 0.2001, 0.2001, 0.5098], ["F", "4c", 0.2032, 0.2032, 0.1563]], "relaxed_in": "r²SCAN+U (U = 2.7 eV on Mo)", "starting_structure": "a calculated one from the Alexandria database"}, "values": {"filled_shells": {"Mo 4d": {"electrons_per_atom": 3.8, "centre_eV": -2.37, "lower_mark_eV": -5.7, "upper_mark_eV": 0.0}, "F 2p": {"electrons_per_atom": 5.7, "centre_eV": -4.19, "lower_mark_eV": -5.5, "upper_mark_eV": -3.3}}, "shares_within_0.3_eV_of_the_valence_band_top_percent": {"Mo 4d": 69, "F 2p": 28, "Ca 3d": 1, "the rest": 2}, "shares_within_0.3_eV_of_the_conduction_band_bottom_percent": {"Mo 4d": 86, "F 2p": 8, "Ca 3d": 2, "the rest": 5}, "shares_of_the_highest_filled_state_percent": {"Mo 4d": 67, "F 2p": 31, "the rest": 2}, "shares_of_the_lowest_empty_state_percent": {"Mo 4d": 60, "F 2p": 5, "Ca 3d": 2, "the rest": 32}, "other_spins_edge_below_the_valence_band_top_eV": 2.88, "other_spins_edge_above_the_conduction_band_bottom_eV": 0.14, "top_and_bottom_have_opposite_spins": true}, "ground_state": {"method": "r²SCAN+U", "program": "our DFT code", "energy_above_hull_meV_per_atom": 24, "magnetic_order": "ferromagnetic", "kind_of_order_is_decided_in_this_method": false}, "notes_on_the_results": {"notes": ["The remaining notes are on the crystal's structure and ground state.", "The magnetic order is undecided, since the lowest states are too close to rank with confidence."]}, "run_times": {"this_property": ["Our DFT code, r²SCAN+U single point with density of states, 2 runs (18 atoms, 75 k-points, 726-point k-mesh for the density of states, spin-polarised): 63 s each on 16 vCPUs (Intel Xeon).", "Of these, the runs added for the analysis of the shells (methods run: r²SCAN+U) used 17 vCPU-minutes.", "Of these, the runs added for the analysis of the band edges (methods run: r²SCAN+U) used 17 vCPU-minutes.", "A calculation may also rest on runs that weren't added for it."]}}